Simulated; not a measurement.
{"formula": "Na2SrCdF6", "space_group": "P2_1/c", "property": "effective masses", "method": {"name": "r²SCAN without spin–orbit coupling or phonons, as the bare bands' conductivity masses, averaged over each edge's carriers at 300 K", "program": "The DFT code and BoltzTraP2 26.3.1", "known_error": "We have no test on bands as narrow as its holes', whose masses depend strongly on the functional, and whose real carriers often hop as small polarons, while in our tests the electrons' masses of 12 semiconductors were 8% off HSE06's."}, "notes": ["A carrier's mass is the harmonic mean over directions.", "The distance to the next band is the least at one k-point, among the states within 0.1 eV of the edge.", "Coordinates of k are in the reciprocal axes of the conventional cell.", "The remaining notes are on the crystal's structure and ground state.", "The gap of a halide in r²SCAN is typically 25 to 35% too narrow, by our tests."], "structure": {"cell": {"a": 5.861, "b": 6.118, "c": 10.173, "beta": 124.24}, "sites": [["Na", "4e", 0.2274, 0.0435, 0.7233], ["Sr", "2a", 0, 0, 0], ["Cd", "2d", 0.5, 0, 0.5], ["F", "4e", 0.1291, 0.1569, 0.4574], ["F", "4e", 0.2324, 0.6956, 0.4004], ["F", "4e", 0.4017, 0.1055, 0.2618]], "relaxed_in": "r²SCAN", "starting_structure": "a calculated one from the Alexandria database"}, "values": {"electron_mass_mₑ": 0.58, "electron_masses_by_direction_mₑ": {"at 2° from the normal to the ab plane": 0.59, "across that direction": 0.58}, "electron_density_of_states_mass_mₑ": 0.58, "effective_density_of_conduction_states_at_300_K_per_cm3": 1.1e+19, "conduction_bottom_at": "Γ", "distance_to_the_next_conduction_band_eV": 1.58, "hole_mass_mₑ": 5.0, "hole_masses_by_direction_mₑ": {"along b": 3.3, "along a": 3.9, "normal to the ab plane": 29}, "hole_density_of_states_mass_mₑ": 13, "effective_density_of_valence_states_at_300_K_per_cm3": 1.2e+21, "valence_top_at": "zone-boundary point k = (0, 0.5, 0.5)", "distance_to_the_next_valence_band_eV": 0.0}, "ground_state": {"method": "r²SCAN", "program": "dft", "energy_above_hull_meV_per_atom": 79, "magnetic_order": "none"}, "notes_on_the_results": {"notes": ["Two bands meet at the valence top, to within 5 meV."]}, "run_times": {"this_property": ["r²SCAN single point with band energies, 5 runs (20 atoms, 36 k-points): from 15 s (bands at 293 k-points) to 33 s (bands at 63 k-points) on 16 vCPUs (Intel Xeon), summing to 1.9 min.", "BoltzTraP2, band interpolation and Boltzmann transport (20 atoms, 5 bands, 574 irreducible k-points): 8 s on 4 vCPUs (Intel Xeon).", "Together these used 32 vCPU-minutes."]}}